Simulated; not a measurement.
{"series": "Loss of Cl from SiCl2Z2 as a radical, in the gas", "what_changes": "the ligand Z, which stays", "about": "These values are gathered from the members' own records, and the series may have further members that aren't given here. A pair of members is compared in the methods that have both. The methods disagree on it if two put it in opposite orders, each by more than any stated margin, and it's otherwise too close to tell if one is within that margin. Signs are counted likewise. A percentage is null where the mean size is within the margin. Agreement between methods doesn't show that they're right.", "quantities": [{"quantity": "the reaction's enthalpy at 298 K, in kJ/mol", "methods_and_checks": ["Single points, in Gaussian bases, on PBE0-D3(BJ) structures, with shared vibrational and spin–orbit terms. CCSD(T) is in a triple-zeta basis, with MP2's correction to quadruple zeta. A member may never have been made. The check that follows covers only the members that are marked as within it. On 36 measured main-group bond enthalpies (nearly all to H, halogens or alkyls, and none of them to Ga or In), ωB97M-V is off by a mean of 10 kJ/mol (3.1%), and passes the marks that were set beforehand."], "members": [{"member": "SiH2Cl2 (Z = H)", "note": "It's within the check.", "ωB97M-V": 467.4, "PBE0-D3(BJ)": 451.0, "r²SCAN-D4": 450.1, "ωB97M(2)": 463.3, "CCSD(T)": 456.4}, {"member": "SiMe2Cl2 (Z = Me)", "note": "It's within the check.", "ωB97M-V": 489.6, "PBE0-D3(BJ)": 469.9, "r²SCAN-D4": 469.6, "ωB97M(2)": 483.8, "CCSD(T)": 476.1}, {"member": "SiF2Cl2 (Z = F)", "note": "It's within the check.", "ωB97M-V": 486.7, "PBE0-D3(BJ)": 468.2, "r²SCAN-D4": 468.6, "ωB97M(2)": 480.6, "CCSD(T)": 477.7}, {"member": "SiCl2(NH2)2 (Z = NH2, amido)", "note": "It's within the check.", "ωB97M-V": 490.9, "PBE0-D3(BJ)": 470.5, "r²SCAN-D4": 469.0, "ωB97M(2)": 484.8, "CCSD(T)": 478.2}, {"member": "SiCl2(NMe2)2 (Z = NMe2, dimethylamido)", "note": "It's within the check.", "ωB97M-V": 489.3, "PBE0-D3(BJ)": 468.1, "r²SCAN-D4": 464.3, "ωB97M(2)": 482.7, "CCSD(T)": 475.7}, {"member": "SiCl2(OH)2 (Z = OH, hydroxo)", "note": "It's within the check.", "ωB97M-V": 487.4, "PBE0-D3(BJ)": 468.5, "r²SCAN-D4": 467.1, "ωB97M(2)": 481.4, "CCSD(T)": 476.8}, {"member": "SiCl2(OiPr)2 (Z = OiPr, isopropoxo)", "note": "It's within the check.", "ωB97M-V": 494.9, "PBE0-D3(BJ)": 474.3, "r²SCAN-D4": 473.5, "ωB97M(2)": 487.6, "CCSD(T)": 482.5}], "agreement": {"margin": 4.0, "all methods": {"on_each_member's_sign": {"agree": 7, "disagree": 0}, "on_each_pair's_order": {"agree": 9, "disagree": 0, "too_close_to_tell": 12}}, "PBE0-D3(BJ) against ωB97M-V": {"on_each_member's_sign": {"agree": 7, "disagree": 0}, "on_each_pair's_order": {"agree": 10, "disagree": 0, "too_close_to_tell": 11}, "mean_difference": -19.4, "mean_absolute_difference_as_percent_of_the_mean_size": 4.0, "mean_absolute_difference_in_changes_between_members_as_percent_of_their_mean_size": 21.6}, "r²SCAN-D4 against ωB97M-V": {"on_each_member's_sign": {"agree": 7, "disagree": 0}, "on_each_pair's_order": {"agree": 9, "disagree": 0, "too_close_to_tell": 12}, "mean_difference": -20.6, "mean_absolute_difference_as_percent_of_the_mean_size": 4.2, "mean_absolute_difference_in_changes_between_members_as_percent_of_their_mean_size": 34.5}, "ωB97M(2) against ωB97M-V": {"on_each_member's_sign": {"agree": 7, "disagree": 0}, "on_each_pair's_order": {"agree": 10, "disagree": 0, "too_close_to_tell": 11}, "mean_difference": -6.0, "mean_absolute_difference_as_percent_of_the_mean_size": 1.2, "mean_absolute_difference_in_changes_between_members_as_percent_of_their_mean_size": 12.1}, "CCSD(T) against ωB97M-V": {"on_each_member's_sign": {"agree": 7, "disagree": 0}, "on_each_pair's_order": {"agree": 10, "disagree": 0, "too_close_to_tell": 11}, "mean_difference": -11.8, "mean_absolute_difference_as_percent_of_the_mean_size": 2.4, "mean_absolute_difference_in_changes_between_members_as_percent_of_their_mean_size": 22.9}}}, {"quantity": "the length of the bond that breaks, in Å", "methods_and_checks": ["Relaxed in PBE0-D3(BJ), in the DFT code. On 33 measured gas-phase bond lengths, PBE0-D3(BJ) is off by a mean of 0.009 Å (0.5%), and passes the marks that were set beforehand."], "members": [{"member": "SiH2Cl2 (Z = H)", "PBE0-D3(BJ)": 2.041}, {"member": "SiMe2Cl2 (Z = Me)", "PBE0-D3(BJ)": 2.06}, {"member": "SiF2Cl2 (Z = F)", "PBE0-D3(BJ)": 2.007}, {"member": "SiCl2(NH2)2 (Z = NH2, amido)", "PBE0-D3(BJ)": 2.057}, {"member": "SiCl2(NMe2)2 (Z = NMe2, dimethylamido)", "PBE0-D3(BJ)": 2.062}, {"member": "SiCl2(OH)2 (Z = OH, hydroxo)", "PBE0-D3(BJ)": 2.042}, {"member": "SiCl2(OiPr)2 (Z = OiPr, isopropoxo)", "PBE0-D3(BJ)": 2.051}]}]}